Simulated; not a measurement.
{"formula": "Sc3Fe2Ge7", "space_group": "Cmmm", "property": "plasma frequency and Fermi velocity", "method": {"name": "r²SCAN", "program": "The DFT code and BoltzTraP2 26.3.1", "known_error": "In our tests on 28 metals, its plasma frequencies missed the measured ones by 13% in the median and were mostly too high, most of all in the magnets Fe and FeSn, at 1.7 and 2.6 times the measured."}, "notes": ["BoltzTraP2 interpolated the bands from 2842 irreducible k-points. The sums over the Fermi surface are at 300 K, without spin–orbit coupling. The plasma frequency is Drude's, unscreened. All electrons are taken to have one mean free path λ, which isn't calculated. Correlations that make electrons heavier are left out.", "These are the figures of the magnetic order that is given, and can change much with that order.", "The remaining notes are on the crystal's structure and ground state.", "r²SCAN puts the magnetic metals Cr, Fe and Co too low in energy beside many of their compounds, so one that has been made can seem unstable, most of all where that element is among its competing phases.", "r²SCAN can give a metal moments that are too large, or that the real one lacks, and can choose the wrong order."], "values": {"plasma_frequency_eV": 2.58, "rms_fermi_velocity_1e5_m_per_s": 2.97, "resistivity_times_mean_free_path_1e-16_ohm_m2": 23.9, "lowest_plasma_frequency_eV": 1.86, "highest_plasma_frequency_eV": 3.07, "resistivity_times_mean_free_path_along_best_axis_1e-16_ohm_m2": 17.9, "resistivity_times_mean_free_path_along_worst_axis_1e-16_ohm_m2": 37.9}, "structure": {"cell": {"a": 4.182, "b": 24.356, "c": 4.007}, "sites": [["Sc", "2a", 0, 0, 0], ["Sc", "4j", 0, 0.316, 0.5], ["Fe", "4i", 0, 0.1285, 0], ["Ge", "2c", 0.5, 0, 0.5], ["Ge", "4i", 0, 0.2212, 0], ["Ge", "4i", 0, 0.4091, 0], ["Ge", "4j", 0, 0.0862, 0.5]], "relaxed_in": "r²SCAN", "starting_structure": "a calculated one from the Alexandria database"}, "ground_state": {"method": "r²SCAN", "program": "dft", "energy_above_hull_meV_per_atom": 143, "magnetic_order": "antiferromagnetic"}, "notes_on_the_results": {"notes": ["The plasma frequency is 3.07 eV along a, 2.67 along c and 1.86 along b, with a root mean square of 2.58. On their own k-mesh, these sums have 0.49 states per eV and atom at the Fermi level.", "The resistivity times λ is 17.9 × 10⁻¹⁶ Ω m² along a, 23.2 along c and 37.9 along b, with a harmonic mean of 23.9.", "The remaining notes are on the crystal's structure and ground state.", "The crystal's relaxation began in space group P2/m with 12 atoms in the primitive cell, and ended within 0.03 Å of the higher symmetry of space group Cmmm."]}, "run_times": {"this_property": ["r²SCAN single point with band energies, 16 runs (24 atoms, 240 k-points, spin-polarised): from 88 s (bands at 59 k-points) to 12 min (bands at 320 k-points) on 16 vCPUs, summing to 68 min.", "BoltzTraP2, band interpolation and Boltzmann transport, 5 runs (24 atoms, 22 bands): from 4 s (150 irreducible k-points) to 44 s (2,842 irreducible k-points) on 4 vCPUs (AMD EPYC), summing to 67 s.", "Together these used 18 vCPU-hours."]}}